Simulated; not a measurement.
{"formula": "Ca2CrRuO6", "space_group": "C2/m", "property": "magnetocrystalline anisotropy and orbital moments", "method": {"name": "r²SCAN with spin–orbit coupling, in the projected form, by second variation, without the spins' canting", "program": "dft", "known_error": "On insulators with first-row d³ or high-spin d⁵ ions in our tests, it missed the measured anisotropy by up to 0.35 meV per magnetic atom. On eight of those in the DFT code, second variation missed by up to 0.13 meV, which was half of that crystal's measured value, and gave the wrong sign for one with a tiny anisotropy. r²SCAN has no unique form for spins that can tilt. On 60 random magnets with small cells, in the DFT code but with older PAW data and coarser k-meshes, the spin–orbit part in its multicollinear form, which we trust less, differed from the projected form's by a median of 21%, and had the other sign for 6."}, "notes": ["With 4d and 5d ions we have set three insulators against measurements, whose sizes are uncertain by a factor of two or three. For SrRu₂O₆ and NaOsO₃ r²SCAN gave the measured easy axis, but a smaller size, by up to about five times, or fifteen with canting left out. For (NH₄)₂ReF₆, with rubidium standing in for its ammonium, it gave about twice the size that a powder's susceptibility suggests, and the other sign.", "The anisotropy is for 0 K, and includes the dipolar energy. We haven't tested the orbital moments against measurements.", "An element's sites are numbered as they come in the structure.", "The remaining notes are on the crystal's structure and ground state.", "r²SCAN+U can choose the wrong magnetic order, or give one to a crystal that really has none."], "caution": "The crystal's structure or ground state is in some doubt; see the notes after the results.", "values": {"anisotropy_constant_MJ_per_m3": 0.26, "anisotropy_energy_meV_per_magnetic_atom": 0.089, "easy_axis": "b", "hard_axis": "a", "direction_is_clear_of_the_known_error": false, "orbital_moments_μB": {"spins along b": {"Cr": -0.026, "Ru": -0.014, "O1": 0.005, "O2": 0.002}, "spins along [103]": {"Cr": -0.026, "Ru": -0.011, "O1": 0.001, "O2": 0.005}}}, "structure": {"cell": {"a": 9.318, "b": 5.39, "c": 5.431, "beta": 125.6}, "sites": [["Ca", "4i", 0.2502, 0, 0.7369], ["Cr", "2a", 0, 0, 0], ["Ru", "2d", 0, 0.5, 0.5], ["O", "4i", 0.2512, 0, 0.1624], ["O", "8j", 0.0488, 0.2502, 0.2996]], "relaxed_in": "r²SCAN+U (U = 1 eV on Cr)", "starting_structure": "a calculated one from the Alexandria database"}, "ground_state": {"method": "r²SCAN+U", "program": "dft", "energy_above_hull_meV_per_atom": 17, "magnetic_order": "ferrimagnetic"}, "notes_on_the_results": {"notes": ["In the calculated order, spins are opposed in all of the Cr–Ru pairs at 3.79 Å and in all at 3.83 Å. The real crystal's pattern can be another.", "Spin–orbit coupling is added to the collinear state by second variation. In r²SCAN the spin moments within atomic spheres are Cr 2.18, Ru −1.44, O1 −0.11, O2 −0.10 μB. This calculation leaves out the U, so its moments and gap differ from the ground state's. The magnetic atoms are taken to be those of Cr and Ru. Without spin–orbit coupling, and on a rough k-mesh, the gap is about 0.7 eV.", "The easiest direction comes out as b. Spins along [103] cost 0.089 meV per magnetic atom more, and along a, the hardest, 0.119. The barrier between the first two is K = 0.258 MJ/m³, to within about 0.005 from the k-points and their smearing. In our tests on insulators semilocal functionals have missed by as much as this K, so which direction is easiest is in some doubt.", "In meV per magnetic atom, the energy along [103] less that along b is made of +0.090 from spin–orbit coupling in second variation and +0.000 from the dipolar fields between the atoms (without a sample's shape). Half the change in each element's spin–orbit energy is Ca −0.001, Cr +0.019, Ru +0.068, O −0.002. That splits what two elements cause together equally between them, and would add up to the first part if second order were exact.", "Orbital moments are means over a site's atoms, projected on orthogonalised (Löwdin) atomic orbitals, in second variation, and positive where parallel to the atom's spin.", "The dipolar part is summed over the spin density of the run without spin–orbit coupling. It leaves out each atom's field on itself, taking an atom to be all the points that lie nearest to it. With touching spheres as the atoms, it would be +0.001 meV per magnetic atom, in place of +0.000.", "In its projected form, r²SCAN sees the spin density only along the direction that is being tested, so a tilt of the spins away from that direction has no exchange field. Symmetry lets the spins cant when they lie along some of these directions. The projected form leaves out the energy of that canting, which can exceed the whole anisotropy, and reverse its sign. Second variation in the multicollinear form, which includes canting but can also give an ion a false anisotropy, above all one of spin ½, would make the whole energy along [103] less that along b +0.015 meV per magnetic atom, in place of +0.089.", "The finest k-mesh has 1,000 points, with a smearing of 0.05 eV. The directions are compared by their free energies at that smearing. The PAW data and the cutoff, of 594 eV, are the defaults of the DFT code.", "The remaining notes are on the crystal's structure and ground state.", "The crystal lies 17 meV per atom above another structure of this formula, one built by analogy with a form of Ca₂FeRuO₆, in space group P2_1/c.", "The crystal has moments on Ru, which has no U, and in our tests on such compounds the gap in r²SCAN+U was typically a third of HSE06's.", "The ground state leaves out spin–orbit coupling, which is strong on Ru, and can change or remove the moments, and with them the order and any gap."]}, "run_times": {"this_property": ["r²SCAN single point (10 atoms, 5×5×5 k-mesh, spin-polarised): 23 s on 4 vCPUs (Intel Xeon).", "NumPy and SciPy, dipolar sum over the spin density: 7 s on 4 vCPUs (Intel Xeon).", "r²SCAN single point with force-theorem magnetic anisotropy, continued from the converged state, 2 runs (10 atoms, 5×5×5 k-mesh, 10×10×10 k-mesh for the non-self-consistent bands, spin-polarised): 2.9 to 3.3 min each on 4 vCPUs (Intel Xeon).", "Together these used 27 vCPU-minutes."]}}